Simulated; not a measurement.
{"formula": "NbTeSe", "space_group": "P3m1", "property": "orbital make-up of the electronic states", "method": {"name": "r²SCAN+rVV10, with Löwdin's projections of the states", "program": "our DFT code", "known_error": "In our tests on 61 crystals, our DFT code and VASP agreed within 0.05 eV on a centre and 1 point on a share nine times in ten, but another choice of orbitals often changes a share by 10 to 60% of itself, and typically moves a centre by 0.1 eV, or by 0.3 for an early metal's d and 0.7 for a metal's p."}, "notes": ["Our DFT code projects the states on free atoms' orbitals, made orthogonal by Löwdin's method, and our own script averages over energy, so counts and shares are approximate.", "A shell's centre is the mean energy of the middle 80% of its filled states, over all its element's atoms, and its marks are the means around their 10% and 90% points. Its count includes its share of the bonds, so a formally empty shell has one too.", "Energies are from the Fermi level, and states are counted down to −17 eV. A shell may have gaps between its marks, so its centre is a mean and needn't be a level. Weight in a distant band can pull a mark far out, and the centre too.", "Densities of states are of both spins, and are converged to about 5%, except beside narrow peaks and in dips. Those at the Fermi level are averaged over about 0.1 eV, so beside a steep edge they take in its tail.", "The rest of the states lies in shells that aren't named, such as most elements' outer s, or in no orbital, as between the atoms. Most metals' empty p shells aren't projected on, so their neighbours' counts and shares take in part of that weight.", "These states are calculated without spin–orbit coupling, which would split Se 4p and Te 5p."], "values": {"filled_shells": {"Nb 4d": {"electrons_per_atom": 4.2, "centre_eV": -2.96, "lower_mark_eV": null, "upper_mark_eV": -0.4}, "Te 5s": {"electrons_per_atom": 1.8, "centre_eV": -11.57, "lower_mark_eV": -12.5, "upper_mark_eV": -7.2}, "Te 5p": {"electrons_per_atom": 4.1, "centre_eV": -3.25, "lower_mark_eV": -5.3, "upper_mark_eV": -1.3}, "Se 4p": {"electrons_per_atom": 4.3, "centre_eV": -3.6, "lower_mark_eV": -5.2, "upper_mark_eV": -1.6}}, "states_at_the_fermi_level_per_eV_per_atom": 0.71, "mean_states_per_eV_per_atom_in_ranges_from_the_fermi_level": {"−1.5 to 0 eV": 0.46, "−0.3 to 0 eV": 0.63, "0 to 0.3 eV": 0.7, "0 to 1.5 eV": 0.66}, "shares_at_the_fermi_level_percent": {"Nb 4d": 70, "Se 4p": 15, "Te 5p": 12, "Te 5s": 1, "the rest": 3}, "states_at_the_fermi_level_per_eV_per_atom_of_its_element": {"Nb 4d": 1.48, "Te 5s": 0.012, "Te 5p": 0.24, "Se 4p": 0.32}}, "structure": {"cell": {"a": 3.589, "c": 6.583}, "sites": [["Nb", "1a", 0, 0, 0], ["Te", "1b", "1/3", "2/3", 0.2863], ["Se", "1c", "2/3", "1/3", 0.7605]], "relaxed_in": "r²SCAN+rVV10", "starting_structure": "a calculated one from the Alexandria database"}, "ground_state": {"method": "r²SCAN+rVV10", "program": "our DFT code", "energy_above_hull_meV_per_atom": 59, "magnetic_order": "none"}, "notes_on_the_results": {"notes": ["Part of Nb 4d lies far down, among the s bands, which pull its lower mark down to −7.6 eV, so that isn't given as a value.", "Within 1.5 eV of the Fermi level the density of states, per eV and atom and averaged over about 0.1 eV, is highest (1.27) at the upper end of that range. Within 1.5 eV of the Fermi level it is lowest (0.21) at +0.60 eV."]}, "run_times": {"this_property": ["Our DFT code, r²SCAN+rVV10 single point with density of states (3 atoms, 726 k-points, 4,410-point k-mesh for the density of states): 51 s on 4 vCPUs (Intel Xeon)."]}}